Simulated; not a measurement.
{"material": "amorphous SiO₂/largely crystalline HfO₂ with an oxide layer of 75% Ta and 25% Sn", "family": "dipole layers between amorphous silica and largely crystalline hafnia", "design": {"dopant": "Ta", "codopant": "Sn", "share": 25}, "added_cations_1e14_per_cm2": {"Sn": 1.81, "Ta": 5.44}, "method": "Learned potentials made this structure. NEP89 quenched the two films, and PET-MAD relaxed them, and then, with every mass set to 25 u, melted the middle of the stack at 5000 K, held it at 3200 K for 4.5 ps, cooled it to 1400 K in 9 ps and then to 100 K, and relaxed it. r²SCAN at 500 eV (PAW, Γ point, dipole correction) then relaxed it for up to 12 steps, towards 0.12 eV/Å. Atoms tagged 0 stayed where the potentials put them, and those tagged 2 moved as one body. The undoped stacks' and crystalline oxides' values were calculated beforehand in the DFT code, with the same PAW files. A threshold shift is the vacuum step of a blank, which is the same stack with a layer of HfO₂, less this stack's.", "check_against_measurements": "This method missed its check: for six elements, differences between mean shifts were 0.32 V off, where 0.25 was allowed and predicting no change gives 0.44. That supports a large change's direction, and not its size. The other quantities are unchecked. No measured shift was compared for Sn.", "limits": "There is no silicon channel, gate metal or fixed charge, and the layer was put at the interface by hand. The potentials have no explicit long-range electrostatics. PET-MAD's energies favour large dipoles more than r²SCAN's do, so it probably exaggerates differences between layers. The slab's free faces can set its gap. The melt's height is fixed by an assumed volume for each oxide, which the added thickness mostly repeats.", "note": "This is one small glass. Its step scatters from glass to glass by 0.6 to 1.2 V, depending on the layer, so only the mean of many is a prediction. A state's shares are as the DFT code divides it among the atoms, and another division would give other shares.", "zero_of_the_shifts": "The blank only adds HfO₂ to HfO₂, which should shift nothing, yet its vacuum step lies 0.26 ± 0.05 V from that of the stack with no layer, for an unknown cause. So the zero of these shifts is unsure by about that much, and those from the blank were mostly more negative than the measured ones. This layer's mean shift is negative from the blank and positive from the stack with no layer, so the calculation doesn't show which way it moves a threshold.", "threshold_shift_of_all_cells_V": {"mean": -0.155, "standard_error": 0.073, "cells": 118, "mean_from_the_stack_with_no_layer": 0.145}, "r2SCAN": {"vacuum_step_hafnia_less_silica_eV": -0.817, "slab_gap_eV": 2.078, "highest_filled_state_shares": {"O": 0.95, "Si": 0.0, "Hf": 0.03, "Ta": 0.01, "Sn": 0.0}, "lowest_empty_state_shares": {"O": 0.51, "Si": 0.0, "Hf": 0.02, "Ta": 0.07, "Sn": 0.39}, "threshold_shift_V": -0.873, "largest_force_left_eV_per_angstrom": 0.388, "dopants": {"Sn": {"effective_coordination_number": 4.41, "oxygen_bond_angstrom": 1.992, "share_of_its_oxygens_on_Si": 0.11, "share_of_its_oxygens_on_Hf": 0.67}, "Ta": {"effective_coordination_number": 5.25, "oxygen_bond_angstrom": 1.94, "share_of_its_oxygens_on_Si": 0.3, "share_of_its_oxygens_on_Hf": 0.57}}, "Si_O_Si_bridges": 42, "oxygens_on_one_Si": 12, "O_O_bonds": 0}, "structure_from_the_learned_potentials": {"cell_angstrom": [10.5, 10.5, 30.0], "elements": "O O O O O O O O O Si O O Si Si O Si Si Si O O O O O O O Si O O O O O Si O O O O O O O O O O Si Si Si O Si O O O Si O O O Si Si O O Si Si Si O Si O Si Si O O Si O Si Si O Hf O O O O O O O Hf Hf O O O Hf Hf O Hf O O O Hf Hf O Hf O O O Hf O O O O O O Hf O O O O Hf O O Hf O Hf Hf O O O O Hf O Hf O O O O O Hf O Hf Hf O Hf Hf O Hf O Hf O O O Ta Sn Ta O Sn O O O Ta O O O Ta O O O Ta Ta O O O O O O O O", "tags": "100100010010101110101101110110001101111000110010000000101110111110110000222121121221112121122211111112121211212221111122122112111222221221222122111111111111111111111111111", "positions_angstrom": [[3.378, 1.652, 10.419], [7.977, 2.748, 7.079], [0.426, 9.484, 7.662], [5.425, 4.893, 13.916], [2.584, 2.646, 5.952], [4.185, 0.449, 6.413], [9.515, 9.741, 5.475], [1.742, 5.65, 10.183], [2.039, 4.202, 7.978], [7.746, 1.691, 8.275], [7.516, 1.5, 18.625], [6.371, 1.012, 7.818], [2.53, 0.543, 9.592], [0.568, 9.525, 6.035], [8.65, 5.486, 12.927], [5.437, 5.666, 9.759], [1.918, 5.092, 11.722], [9.56, 9.828, 8.449], [5.527, 9.378, 11.174], [1.297, 8.131, 5.538], [8.457, 6.193, 10.346], [3.268, 9.572, 9.796], [8.597, 4.931, 5.838], [2.811, 9.886, 15.394], [7.599, 2.031, 9.935], [3.032, 2.296, 11.873], [0.085, 3.268, 6.45], [10.228, 1.862, 16.944], [5.39, 7.315, 9.84], [8.351, 9.051, 7.694], [9.152, 0.88, 8.279], [5.559, 10.349, 7.071], [0.823, 5.746, 12.678], [9.667, 7.669, 12.256], [2.138, 6.81, 7.714], [0.819, 9.675, 12.139], [9.659, 9.351, 9.976], [6.925, 1.293, 12.61], [1.866, 3.457, 11.726], [9.245, 4.48, 8.422], [2.243, 1.184, 8.104], [7.773, 6.522, 7.789], [8.425, 6.684, 11.899], [4.702, 4.64, 12.539], [9.147, 3.828, 6.914], [1.614, 5.299, 5.655], [6.743, 0.761, 14.144], [8.038, 7.598, 5.452], [1.598, 0.23, 5.702], [6.657, 4.666, 9.049], [1.607, 3.85, 6.46], [4.051, 5.562, 8.972], [10.165, 6.702, 6.818], [6.602, 9.758, 5.931], [8.033, 1.841, 11.538], [1.216, 6.734, 6.378], [2.626, 1.111, 12.883], [3.79, 9.03, 13.051], [4.827, 8.886, 9.81], [2.69, 1.112, 6.535], [8.746, 4.061, 13.67], [3.351, 5.54, 12.342], [10.423, 10.348, 11.029], [1.008, 0.623, 10.119], [0.233, 7.097, 13.393], [8.066, 5.465, 8.969], [5.581, 5.068, 11.246], [9.306, 0.841, 11.6], [8.619, 6.443, 6.416], [5.19, 9.317, 8.303], [2.451, 5.576, 8.726], [8.099, 9.102, 6.082], [5.536, 3.971, 22.73], [4.066, 7.472, 24.118], [2.77, 2.225, 24.493], [9.389, 5.729, 20.609], [5.213, 9.221, 24.543], [6.878, 5.696, 20.895], [7.736, 4.31, 14.929], [8.066, 3.973, 22.54], [7.705, 6.933, 16.149], [6.652, 5.721, 23.021], [1.402, 2.224, 23.018], [9.469, 2.174, 20.756], [4.185, 2.252, 20.561], [0.218, 5.828, 17.153], [1.403, 9.223, 23.016], [0.407, 2.223, 19.24], [10.464, 2.221, 24.544], [3.199, 0.428, 20.421], [9.711, 3.872, 18.949], [2.771, 9.226, 24.49], [2.77, 5.728, 24.492], [4.066, 0.471, 24.12], [3.032, 3.986, 20.396], [9.737, 0.448, 18.95], [4.009, 0.917, 16.137], [4.376, 7.431, 18.62], [4.565, 9.618, 17.24], [9.571, 7.47, 18.814], [8.224, 0.537, 20.398], [2.816, 7.473, 22.533], [1.655, 5.716, 20.866], [5.211, 5.721, 24.543], [1.612, 7.527, 18.896], [8.02, 5.724, 24.497], [9.432, 9.201, 20.668], [8.316, 3.954, 20.425], [0.286, 3.974, 22.731], [6.89, 9.306, 20.756], [0.287, 7.474, 22.73], [10.464, 9.223, 24.543], [9.317, 7.473, 24.123], [2.416, 2.203, 15.803], [1.671, 2.222, 20.895], [5.611, 5.679, 19.089], [6.873, 2.205, 20.917], [0.359, 5.616, 19.097], [4.065, 3.971, 24.121], [8.066, 0.473, 22.539], [1.662, 9.215, 20.891], [8.022, 2.225, 24.498], [8.068, 7.472, 22.539], [8.522, 0.388, 17.148], [4.165, 5.766, 20.564], [6.653, 2.223, 23.023], [4.178, 9.086, 20.46], [10.137, 3.423, 14.307], [9.904, 9.284, 17.007], [2.816, 0.474, 22.534], [5.538, 0.473, 22.731], [9.319, 0.472, 24.122], [0.287, 0.473, 22.727], [1.401, 5.725, 23.017], [2.99, 7.438, 20.344], [5.213, 2.222, 24.548], [6.654, 9.223, 23.02], [0.356, 9.191, 19.221], [5.54, 7.472, 22.73], [9.316, 3.972, 24.125], [8.022, 9.226, 24.496], [8.247, 7.472, 20.41], [2.813, 3.973, 22.536], [10.463, 5.723, 24.546], [5.148, 0.438, 19.405], [2.114, 9.827, 13.561], [3.555, 7.958, 16.302], [5.606, 9.066, 18.898], [5.258, 1.114, 14.675], [9.586, 7.32, 16.602], [6.787, 7.405, 19.022], [4.334, 3.071, 12.416], [1.462, 8.042, 13.86], [0.613, 2.104, 15.329], [4.458, 3.956, 18.914], [6.984, 7.331, 12.254], [6.901, 4.005, 18.978], [5.639, 8.489, 12.972], [7.162, 9.635, 17.91], [1.682, 3.916, 18.919], [5.573, 5.459, 16.911], [5.675, 2.377, 19.114], [6.455, 5.772, 15.358], [5.1, 1.989, 17.376], [9.948, 6.835, 14.738], [6.722, 9.637, 13.883], [7.854, 0.963, 15.312], [8.466, 3.183, 12.312], [0.568, 0.502, 14.497], [1.827, 0.455, 18.934], [5.422, 7.365, 14.586]]}, "structure_after_r2SCAN": {"cell_angstrom": [10.5, 10.5, 30.0], "elements": "O O O O O O O O O Si O O Si Si O Si Si Si O O O O O O O Si O O O O O Si O O O O O O O O O O Si Si Si O Si O O O Si O O O Si Si O O Si Si Si O Si O Si Si O O Si O Si Si O Hf O O O O O O O Hf Hf O O O Hf Hf O Hf O O O Hf Hf O Hf O O O Hf O O O O O O Hf O O O O Hf O O Hf O Hf Hf O O O O Hf O Hf O O O O O Hf O Hf Hf O Hf Hf O Hf O Hf O O O Ta Sn Ta O Sn O O O Ta O O O Ta O O O Ta Ta O O O O O O O O", "tags": "100100010010101110101101110110001101111000110010000000101110111110110000222121121221112121122211111112121211212221111122122112111222221221222122111111111111111111111111111", "positions_angstrom": [[3.388, 1.616, 10.431], [7.977, 2.748, 7.079], [0.426, 9.484, 7.662], [5.386, 5.015, 13.807], [2.584, 2.646, 5.952], [4.185, 0.449, 6.413], [9.515, 9.741, 5.475], [1.698, 5.652, 10.161], [2.039, 4.202, 7.978], [7.746, 1.691, 8.275], [7.364, 1.665, 18.403], [6.371, 1.012, 7.818], [2.525, 0.538, 9.578], [0.568, 9.525, 6.035], [8.561, 5.585, 13.062], [5.442, 5.666, 9.734], [1.846, 5.065, 11.682], [9.56, 9.828, 8.449], [5.548, 9.446, 11.105], [1.297, 8.131, 5.538], [8.382, 6.146, 10.384], [3.242, 9.551, 9.797], [8.597, 4.931, 5.838], [2.813, 9.73, 15.4], [7.574, 2.094, 9.883], [3.002, 2.294, 11.853], [0.085, 3.268, 6.45], [10.157, 1.972, 16.784], [5.339, 7.326, 9.894], [8.351, 9.051, 7.694], [9.152, 0.88, 8.279], [5.559, 10.349, 7.071], [0.743, 5.666, 12.676], [9.718, 7.619, 12.068], [2.138, 6.81, 7.714], [0.697, 9.73, 12.161], [9.609, 9.408, 9.995], [6.898, 1.317, 12.466], [1.827, 3.432, 11.674], [9.245, 4.48, 8.422], [2.243, 1.184, 8.104], [7.773, 6.522, 7.789], [8.4, 6.699, 11.906], [4.64, 4.66, 12.462], [9.147, 3.828, 6.914], [1.614, 5.299, 5.655], [6.694, 0.868, 14.01], [8.038, 7.598, 5.452], [1.598, 0.23, 5.702], [6.657, 4.666, 9.049], [1.607, 3.85, 6.46], [4.051, 5.562, 8.972], [10.165, 6.702, 6.818], [6.602, 9.758, 5.931], [8.009, 1.931, 11.454], [1.216, 6.734, 6.378], [2.564, 1.14, 12.892], [3.819, 9.218, 13.01], [4.793, 8.889, 9.777], [2.69, 1.112, 6.535], [8.7, 4.066, 13.599], [3.282, 5.529, 12.28], [10.376, 10.43, 11.005], [1.014, 0.63, 10.118], [0.276, 7.141, 13.248], [8.066, 5.465, 8.969], [5.565, 5.074, 11.218], [9.327, 1.001, 11.565], [8.619, 6.443, 6.416], [5.19, 9.317, 8.303], [2.451, 5.576, 8.726], [8.099, 9.102, 6.082], [5.29, 4.075, 22.502], [3.82, 7.575, 23.889], [2.524, 2.328, 24.264], [9.181, 5.841, 20.383], [4.967, 9.325, 24.314], [6.65, 5.788, 20.649], [7.697, 4.184, 14.896], [7.82, 4.076, 22.312], [7.601, 7.042, 15.88], [6.406, 5.825, 22.792], [1.156, 2.328, 22.789], [9.259, 2.283, 20.556], [3.979, 2.354, 20.351], [0.02, 5.915, 16.912], [1.157, 9.327, 22.787], [0.229, 2.346, 19.054], [10.218, 2.325, 24.316], [3.003, 0.518, 20.196], [9.51, 3.966, 18.731], [2.525, 9.33, 24.262], [2.524, 5.831, 24.263], [3.82, 0.575, 23.892], [2.823, 4.103, 20.172], [9.6, 0.592, 18.783], [3.977, 1.115, 15.945], [4.228, 7.586, 17.849], [4.872, 9.91, 16.869], [9.326, 7.557, 18.574], [8.039, 0.638, 20.183], [2.57, 7.577, 22.304], [1.427, 5.802, 20.635], [4.965, 5.824, 24.314], [1.38, 7.634, 18.676], [7.774, 5.828, 24.268], [9.203, 9.292, 20.422], [8.13, 4.052, 20.23], [0.04, 4.077, 22.502], [6.63, 9.412, 20.534], [0.041, 7.577, 22.501], [10.218, 9.327, 24.314], [9.071, 7.576, 23.894], [2.328, 2.305, 15.644], [1.486, 2.327, 20.661], [5.456, 5.73, 18.835], [6.654, 2.308, 20.68], [0.142, 5.687, 18.856], [3.819, 4.074, 23.892], [7.82, 0.576, 22.31], [1.458, 9.349, 20.66], [7.776, 2.328, 24.269], [7.822, 7.575, 22.31], [8.433, 0.57, 17.014], [3.924, 5.994, 20.151], [6.407, 2.327, 22.794], [3.959, 9.08, 20.003], [10.101, 3.394, 14.129], [9.798, 9.438, 16.864], [2.57, 0.577, 22.306], [5.292, 0.577, 22.502], [9.073, 0.575, 23.893], [0.041, 0.576, 22.498], [1.155, 5.828, 22.788], [2.649, 7.553, 20.197], [4.967, 2.326, 24.319], [6.408, 9.326, 22.792], [0.141, 9.3, 18.988], [5.294, 7.576, 22.501], [9.07, 4.076, 23.896], [7.776, 9.329, 24.267], [8.036, 7.555, 20.206], [2.567, 4.077, 22.308], [10.217, 5.827, 24.317], [4.971, 0.558, 19.18], [2.023, 9.826, 13.505], [4.086, 8.292, 16.005], [5.549, 9.225, 18.711], [5.21, 1.277, 14.48], [9.454, 7.483, 16.455], [6.512, 7.501, 18.826], [4.299, 3.087, 12.396], [1.658, 7.945, 13.575], [0.553, 2.097, 15.183], [4.268, 4.045, 18.709], [6.978, 7.394, 12.299], [6.717, 4.108, 18.769], [5.612, 8.626, 12.835], [7.242, 9.759, 17.964], [1.501, 4.025, 18.684], [5.56, 5.404, 16.713], [5.491, 2.502, 18.956], [6.503, 5.691, 15.224], [4.986, 2.171, 17.143], [9.95, 7.296, 14.582], [6.648, 9.722, 13.84], [7.821, 1.096, 15.14], [8.338, 3.321, 12.197], [0.597, 0.39, 14.525], [1.704, 0.564, 18.686], [5.186, 7.47, 14.589]]}, "run_times": ["melt and quench of 2 cells with the learned potential PET-MAD, 64 runs (171 atoms): 2,475 to 5,397 s each on 4 vCPUs (AMD EPYC, Intel Xeon).", "r²SCAN relaxation, 128 runs (171 atoms): 139 to 2,448 s each on 16 vCPUs (AMD EPYC, Intel Xeon).", "HSE06 single point, 4 runs (171 atoms): 484 to 1,053 s each on 16 vCPUs (AMD EPYC, Intel Xeon)."]}